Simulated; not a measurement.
{"formula": "Y3Mg3PdAu2", "space_group": "P-62m", "property": "optical response and colour of a metal", "method": {"name": "r²SCAN", "program": "dft", "known_error": "In our tests on 21 metals, its reflectance near 633 nm missed the measured one by 4 percentage points in the median, but by 19 to 28 in copper, TiN and AuAl₂, and in an earlier test by 38 in VN."}, "notes": ["The spectrum is that of independent particles, without local fields or spin–orbit coupling. The free electrons' damping isn't calculated, but taken as 0.1 eV. The transitions between bands are smeared by 0.1 eV, and their lifetimes, which would smooth peaks and dips, are left out.", "A reflectance is a flat surface's at normal incidence, and the colour is that of its mirror reflection in daylight. They and ε are means over polarisations. The film is free-standing and has that mean ε, and the sunlight is AM1.5G. The sphere is far smaller than the wavelength, and a value for a range is a mean over photon energy. The dip is the lowest clear local minimum from 390 to 750 nm, and its place is only rough.", "r²SCAN puts the filled d bands of Au too high, so any transitions from them begin too low, in a true metal by some tenths of an eV.", "The lowest plasmon is taken as the first energy at which ε₁ rises through zero with an ε₂ under 2, or under 5 if that zero is sharp. The strongest peak of energy loss can lie far higher. Over 8 eV ε₁ often grazes zero, so the plasmon can be many eV wide, and another zero could have counted. Its energy hasn't been tested against measurement."], "values": {"unscreened_plasma_energy_of_free_electrons_eV": 3.81, "least_unscreened_plasma_energy_over_polarisations_eV": 3.18, "polarisation_of_plasmon_and_onset": "along c", "lowest_plasmon_eV": 9.66, "interband_onset_eV": null, "reflectance_percent": {"450 nm": 49, "550 nm": 66, "633 nm": 62, "650 nm": 61}, "permittivity_at_633_nm": {"ε1": -7.8, "ε2": 19}, "dip_in_reflectance": {"wavelength_nm": 740, "reflectance_percent": 56}, "interband_ε2": {"0.5 eV": 86, "0.75 eV": 55, "1 eV": 36, "1.25 eV": 20, "1.5 eV": 15, "2 eV": 17, "3 eV": 7.3, "5 eV": 6.9}, "plasmonic_quality_−ε1/ε2_at_633_nm": 0.42, "colour_CIELAB": {"L*": 84, "a*": -8, "b*": 11, "C*": 14}, "sunlight_absorbed_by_an_opaque_piece_percent": 35, "daylight_through_a_10_nm_film_percent": 29, "width_of_hyperbolic_range_eV": 0.0, "absorption_of_a_small_sphere_in_water_um2_per_um3": {"400 to 700 nm": 27, "700 to 1350 nm": 6.3}, "mean_interband_ε2_from_800_to_2500_nm": 38}, "structure": {"cell": {"a": 7.555, "c": 4.068}, "sites": [["Y", "3f", 0.4105, 0, 0], ["Mg", "3g", 0.7594, 0, 0.5], ["Pd", "1a", 0, 0, 0], ["Au", "2d", "1/3", "2/3", 0.5]], "relaxed_in": "r²SCAN", "starting_structure": "a calculated one from the Open Quantum Materials Database"}, "ground_state": {"method": "r²SCAN", "program": "dft", "energy_above_hull_meV_per_atom": 1, "magnetic_order": "none"}, "notes_on_the_results": {"notes": ["The free electrons' plasma energy is 3.81 eV (3.2 across c and 4.8 along c). The plasmon is given for light polarised along c, where the crystal conducts best. That polarisation's ε₁ first rises through zero at 4.09 eV, but with an ε₂ of 4.3 that is too damped to count as a plasmon. With such a loss a zero counts only if its width is under a fifth of its energy, and this one's width is 1.05 eV. The lowest zero that is sharp, or has little loss, is the plasmon at 9.66 eV.", "Up to 8 eV, the mean ε₂ of the transitions between bands has local peaks of 20 at 1.8 eV and 7.0 at 5.1 eV. For light polarised along c, the ε₂ of the transitions between bands is already over 1 at 0.3 eV, the lowest energy that is looked at, so no onset is given. A clear window, in which it stays under 1 just above the plasmon, is looked for only where the plasmon lies under 5 eV.", "At 633 nm, depending on the polarisation, it reflects 61% across c and 65% along c, a contrast of 4 points.", "Between 0.5 and 5 eV, a small sphere of it in water absorbs with its most prominent peak at 4.04 eV, where its cross-section for each volume is 80 μm² per μm³ and ε is −1.5 + 4.0i for the polarisation that absorbs most. The sphere's plasmon needs ε₁ near −3.5 and a small ε₂.", "From 4.09 eV to 4.28 eV, ε₁ is negative for one polarisation and positive for another. But to count as hyperbolic it has to be larger in size than ε₂ in both, and no such range is 0.05 eV wide. Within that stretch it comes nearest at 4.18 eV, where ε is −0.61 + 3.6i across c and 0.71 + 4.7i along c."]}, "run_times": {"this_property": ["r²SCAN single point with independent-particle optics (9 atoms, 396 k-points, 77 empty bands, k·p interpolation between the k-points): 48 min on 4 vCPUs (AMD EPYC)."]}}